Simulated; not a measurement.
{"formula": "La3AgSnS7", "space_group": "P6_3", "property": "surface energy and band edges", "of": {"face": "(1 0 -1 1)", "terminations": ["S, with La (out of LaS) at 0.60 Å and Sn at 1.12 Å beneath it as cut", "S (out of LaS), with S at 0.33 Å and Ag at 1.03 Å beneath it as cut"]}, "method": {"name": "r²SCAN on a slab", "program": "dft"}, "notes": ["The cut isn't flat, but goes round some atoms.", "The cut breaks 12.2 La–S (2.94 to 3.30 Å) and 0.9 Sn–S (2.36 Å) bonds per nm², besides 0.9 Ag–Ag (3.02 Å) and 0.9 Ag–La (3.32 Å) contacts, for the two new faces together.", "The slab's two sides differ, so its energy and stress are their means, and any pair of numbers is in the order of the terminations.", "The slab is bare and stoichiometric. A learned potential (PET-OMat) chose its cut.", "The values leave out spin–orbit coupling.", "The remaining notes are on the crystal's structure and ground state.", "r²SCAN puts Cu's and Ag's filled d levels too high, so such a compound's gap is typically 0.6 to 1.1 eV too narrow, and can close."], "caution": "Some of these results are doubtful; see the notes after them.", "structure": {"cell": {"a": 10.486, "c": 6.049}, "sites": [["Ag", "2a", 0, 0, 0], ["La", "6c", 0.1311, 0.359, 0.0654], ["Sn", "2b", "1/3", "2/3", 0.6435], ["S", "2b", "1/3", "2/3", 0.2541], ["S", "6c", 0.0953, 0.5788, 0.8108], ["S", "6c", 0.1003, 0.2664, 0.5392]], "relaxed_in": "r²SCAN", "starting_structure": "a calculated one from the Materials Project", "slab": {"atoms": 96, "thickness_A": 20.1, "surface_cell": {"a": 10.49, "b": 12.11, "gamma": 64.3}}}, "values": {"mean_surface_energy_J_per_m2": null, "ionisation_energy_eV": null, "electron_affinity_eV": null}, "ground_state": {"method": "r²SCAN", "program": "dft", "energy_above_hull_meV_per_atom": 0, "magnetic_order": "none"}, "notes_on_the_results": {"notes": ["As cut, the slab has an electric field inside, from a polar cut or from charge that passes between its sides, and it wasn't relaxed. Another termination of this face needn't have one. Such a field tilts a slab's levels, and makes its energy depend on its thickness. So its figures are unreliable, and none is given as a value."], "on_the_method": {"known_error": "None applies, since it gives no value."}}, "run_times": {"this_property": ["The learned potential PET-OMat, first guess at the structure, which DFT may not use (24 atoms): 8 s on 4 vCPUs (Intel Xeon).", "The learned potential PET-OMat, screening and relaxations of candidate slabs, 4 runs (at most 128 atoms): from 1.9 min (1 face) to 10 min (13 faces) on 16 vCPUs (AMD EPYC), summing to 17 min.", "r²SCAN relaxation in a fixed cell, 11 runs (cell with vacuum): from 17 s (48 atoms, 4 k-points, 6 steps) to 2.0 min (72 atoms, 3 k-points, 6 steps) on 16 vCPUs, summing to 9.9 min.", "r²SCAN single point, 24 runs: from 8 s (48 atoms, 4 k-points, cell with vacuum) to 6.3 min (96 atoms, 30 k-points, cell with vacuum) on 16 vCPUs, summing to 40 min.", "r²SCAN single point, 7 runs: from 28 s (24 atoms, 16 k-points) to 66 s (48 atoms, 2 k-points, cell with vacuum) on 4 vCPUs (Intel Xeon), summing to 6.3 min.", "r²SCAN single point (144 atoms, 18 k-points, cell with vacuum): 6.3 min on 32 vCPUs (Intel Xeon).", "r²SCAN single point with band energies, 5 runs (72 atoms, cell with vacuum): from 70 s to 5.2 min (both of those: 8 k-points, bands at 10 k-points) on 16 vCPUs, summing to 18 min.", "r²SCAN single point with band energies, 2 runs (24 atoms, bands at 1 k-point): 41 s (16 k-points) and 52 s (36 k-points) on 4 vCPUs (Intel Xeon).", "HSE06 single point with band energies (24 atoms, 36 k-points, bands at 5 k-points): 58 s on 32 vCPUs (AMD EPYC).", "HSE06 single point, 5 runs (48 atoms, cell with vacuum): from 87 s (2 k-points) to 2.9 min (4 k-points) on 16 vCPUs (Intel Xeon), summing to 11 min.", "Together these used 30 vCPU-hours.", "These runs were for 8 cuts of its faces together."]}}